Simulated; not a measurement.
{"formula": "Mg4MnO5", "space_group": "C2/m", "property": "magnetic ground state among collinear orders", "method": {"name": "r²SCAN+U (U = 1.7 eV on Mn)", "program": "dft", "known_error": "On oxides and halides with a U in our tests, it told rightly whether a magnet has a net moment or is an antiferromagnet in 158 of 184, missed measured ordered moments by 0.3 μB on average, and gave an order to 10 of 11 that really have none. Its competing phases and elements may have used one too. Put on one zero, their energies agreed within 0.13 meV per atom in nine of ten, but about one magnetic run in fifty ended in another state."}, "notes": ["The moments are spins alone, and a site's is that within a sphere whose radius is about 0.4 of its atom's shortest bond.", "A label such as O2 counts that element's sites, in the structure's order.", "In our tests on oxides of divalent Mn or Ni, the gap in r²SCAN with a U was mostly too narrow, by up to 1.8 eV."], "caution": "Some of these results are doubtful; see the notes after them.", "structure": {"cell": {"a": 10.002, "b": 3.003, "c": 7.392, "beta": 119.58}, "sites": [["Mg", "4i", 0.2003, 0, 0.7976], ["Mg", "4i", 0.401, 0, 0.5989], ["Mn", "2a", 0, 0, 0], ["O", "2c", 0, 0, 0.5], ["O", "4i", 0.2032, 0, 0.3067], ["O", "4i", 0.395, 0, 0.1066]], "relaxed_in": "r²SCAN+U (U = 1.7 eV on Mn)", "starting_structure": "a calculated one from the Alexandria database"}, "values": {"magnetic_order": "antiferromagnetic", "kind_of_order_is_decided_in_this_method": true, "net_moment_μB_per_formula_unit": 0.0, "site_moments_μB": {"Mn": [4.21, -4.21], "O2": [0.04, -0.04]}, "list_of_orders": [{"order": "the ground state's order (spins opposed in all of the Mn–Mn pairs at 3.01 Å, half at 5.22 Å, half at 6.74 Å and all at 7.39 Å)", "energy_meV_per_magnetic_atom": -25}, {"order": "spins opposed in all of the Mn–Mn pairs at 3.01 Å, half at 5.22 Å, half at 6.74 Å and none at 7.39 Å", "energy_meV_per_magnetic_atom": -25}, {"order": "spins opposed in half of the Mn–Mn pairs at 3.01 Å, 1/4 at 5.22 Å, half at 6.74 Å and half at 7.39 Å", "energy_meV_per_magnetic_atom": -13.5}, {"order": "spins opposed in half of the Mn–Mn pairs at 3.01 Å, 3/4 at 5.22 Å, 1/4 at 6.74 Å and all at 7.39 Å", "energy_meV_per_magnetic_atom": -13.2}, {"order": "parallel spins", "energy_meV_per_magnetic_atom": 0}]}, "ground_state": {"method": "r²SCAN+U", "program": "dft", "energy_above_hull_meV_per_atom": 16}, "notes_on_the_results": {"notes": ["By their coarse meshes of k-points, the list's energies can be several meV off.", "Spins are opposed in all of the Mn–Mn pairs at 3.00 Å. The spins form alternating (1 1 −1) layers, 2.8 Å apart.", "This is the lowest state found from eight collinear starts. The list's distances and energies, per Mn, are from rougher runs with fewer k-points, on the structure relaxed from parallel spins. With the two compared states relaxed and with the full k-points, this state lies 26 meV per Mn below parallel spins. The list leaves out further states, from −0.5 up."]}}